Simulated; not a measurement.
{"formula": "AlSb0.891As0.109", "space_group": "F-43m", "property": "random alloy", "of": {"alloy": "AlSb1-xAsx", "x": 0.109}, "method": {"name": "r²SCAN+rVV10 on a special quasirandom cell of 110 atoms, at 0 K and without the entropy of mixing; the gap is HSE06's without spin–orbit coupling, self-consistent on one k-point, plus what a dense mesh adds in the end members, and with degenerate band edges averaged", "program": "The DFT code, and icet 4.0 for the arrangement", "known_error": "In our tests on 14 alloys of tetrahedral semiconductors, the gap (with spin–orbit coupling, where that was calculated) was on average 0.2 eV narrower than the measured one (mostly at low temperature); outside the nitrides the bowing was on average 0.1 eV off, and usually too small; and six alloys' interaction parameters lay on average 0.03 eV from those fitted to phase diagrams, usually above."}, "notes": ["A point with no name holds a band edge of an end member, and in the alloy may lie on a valley's slope.", "The distances are means over each shared site's 4 nearest atoms.", "The formation energy is relative to fcc Al, grey As and rhombohedral Sb.", "Our list of phases has no other structure of this formula, so none was compared.", "Coordinates of k are in the reciprocal axes of the conventional cell."], "structure": {"cell": {"a": 6.103}, "sites": [["Al", "4a", 0, 0, 0], [{"Sb": 0.891, "As": 0.109}, "4c", 0.25, 0.25, 0.25]], "relaxed_in": "r²SCAN+rVV10", "starting_structure": "one between the relaxed AlSb and AlAs, both begun in the structure of AlSb, which is a measured one from the Crystallography Open Database"}, "values": {"band_gap_eV": 1.74, "band_gap_with_spin_orbit_eV": 1.55, "gap_type": "indirect", "valence_top_at": "Γ", "conduction_bottom_at": "near k = (0.89, 0, 0)", "least_direct_gap_at_the_points_calculated_eV": 2.95, "gaps_to_the_conduction_edge_at_other_points_eV": {"L": 1.98, "near k = (0.39, 0.39, 0.39)": 2.06}, "bowing_at_this_x_eV": 0.63, "end_members_gaps_in_this_structure_eV": {"AlSb": 1.76, "AlAs": 2.15}, "mixing_energy_meV_per_atom": 10.0, "interaction_parameter_eV_per_shared_site": 0.206, "formation_energy_eV_per_atom": -0.268, "density_g_per_cm3": 4.2, "volume_Å3_per_atom": 28.41, "volume_above_vegards_law_percent": -0.1, "mean_nearest_neighbour_distances_Å": {"Al–Sb": 2.66, "Al–As": 2.5}}, "ground_state": {"method": "r²SCAN+rVV10", "program": "dft", "energy_above_hull_meV_per_atom": 10}, "notes_on_the_results": {"notes": ["The gap with spin–orbit coupling is HSE06's, less the 0.19 eV that the coupling takes from r²SCAN+rVV10's gap in this cell.", "The structure is the supercell's average, in AlSb's symmetry, and the atoms lie up to 0.21 Å from its sites. A learned potential took the relaxation's first steps, and DFT finished it."]}, "run_times": {"this_property": ["r²SCAN+rVV10 single point, 7 runs (2 atoms): from 2 s (9×9×9 k-mesh) to 8 s (6×6×6 k-mesh, spin-polarised) on 4 vCPUs, summing to 33 s.", "r²SCAN+rVV10 relaxation, 2 runs (2 atoms, 6×6×6 k-mesh, 4 steps): 4 to 6 s each on 4 vCPUs.", "r²SCAN+rVV10 relaxation (110 atoms, 2×2×2 k-mesh, 4 steps): 26 min on 16 vCPUs (AMD EPYC).", "r²SCAN+rVV10 single point with band energies, 8 runs (2 atoms): from 1 s (6×6×6 k-mesh, bands at 52 k-points) to 3 s (55 k-points, bands at 5 k-points) on 4 vCPUs, summing to 15 s.", "r²SCAN+rVV10 single point with band energies (110 atoms, 1 k-point, bands at 16 k-points): 25 min on 16 vCPUs (AMD EPYC).", "r²SCAN+rVV10+SOC single point with band energies, 4 runs (2 atoms): from 6 s (55 k-points, bands at 5 k-points) to 14 s (5×5×5 k-mesh, bands at 9 k-points) on 4 vCPUs, summing to 38 s.", "r²SCAN+rVV10+SOC single point with band energies (110 atoms, 1 k-point, bands at 2 k-points): 17 min on 32 vCPUs (AMD EPYC).", "The learned potential PET-MAD, first guess at the structure, which DFT may not use (2 atoms): 12 s on 4 vCPUs (Intel Xeon).", "The learned potential PET-MAD, relaxations of the shaken end members, with the choice of their supercell (110 atoms): 40 s on 4 vCPUs (Intel Xeon).", "HSE06 single point with band energies, 4 runs (2 atoms, bands at 5 k-points): from 7 s (6×6×6 k-mesh) to 26 s (55 k-points) on 16 vCPUs, summing to 62 s.", "icet and the learned potential PET-MAD, search for a special quasirandom structure, and its relaxation to start DFT from (110 atoms): 37 s on 4 vCPUs (Intel Xeon).", "HSE06 single point with unfolded bands (110 atoms, 1 k-point, bands at 5 k-points): 26 min on 32 vCPUs (AMD EPYC).", "Together these used 37 vCPU-hours.", "Of these, the runs added for a random alloy's supercell used 37 vCPU-hours.", "Its runs, timed or not, include those on its pure end members."]}}